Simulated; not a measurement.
{"material": "ZrO2 with Sr on 6.25% of the cation sites and compensating vacancies on 3.12% of the O sites, as a (001) film at +2% biaxial strain", "series": ["ZrO2 with n Sr on cation sites and n anion vacancies, in a cell of 32 formula units, as a (001) film at +2% strain: the number n changes", "Fluorite oxides with 2 Sr on cation sites and 2 anion vacancies, in a cell of 32 formula units, as a (001) film at +2% strain: the host changes", "ZrO2 with 2 Sr on cation sites and 2 anion vacancies, in a cell of 32 formula units, as a (001) film: the strain changes", "ZrO2 with 2 X on cation sites and 2 anion vacancies, in a cell of 32 formula units, as a (001) film at +2% strain: the element X changes"], "method": "Plane-wave PAW DFT in our DFT code, with static nuclei, in a neutral periodic cell of 32 formula units, Zr30Sr2O62. Structures were searched with the learned potential PET-MAD, which also proposed the steps, and relaxed on r²SCAN+rVV10's forces at the k-point (¼, ¼, ¼). Values in r²SCAN, PBEsol and LDA are each relaxed again in that functional, on its own lattice, and HSE06's are single points on the r²SCAN+rVV10 structures. Energies, gaps and charges are taken on four k-points that include Γ, after a search for lower electronic states, which also tries spin in the main method, and in the others if the gap is narrow. A gap is between the last filled and the first empty level there, a defect's included. The smooth cutoff is centred at 570 eV, or 510 eV in HSE06. The film is a bulk cell with no surfaces, whose plane is held at this strain from the same composition's stress-free polar phase (positive is tensile). It can stretch and shear out of that plane. The polar phase's long axis is a, its polar and spacer layers alternate along b, and its polar axis is c. Space groups are those of the pure oxides. Each phase was tested for a plateau by relaxing its atoms further, towards 0.001 eV/Å, and then its cell if they moved, and any fall of over 0.5 meV per formula unit was kept. The cations are in one fixed quasi-random arrangement. Coordinations are Hoppe's effective ones, with their weighted bond lengths. PET-MAD tried each compensating vacancy or guest anion on each site in turn, separately in each stress-free phase. With several such vacancies that reaches only a few of their arrangements, so a phase's lowest one may lie several to tens of meV per formula unit under the one that is given. The search for the tetragonal phase leans against forms in which Hf and Zr lose their eighth bond, and of two searches for a sevenfold phase, one that keeps it whole is preferred to one that half collapses. Each rival phase is clamped to the same plane, in the lowest of the orientations that fit it best. The polar phase has the film's named orientation, and is listed again in its own lowest one, which is the fair match for its rivals. Lattices are in the first one's axes. The orientations that are tried follow the pure phase's shape and symmetry, so with dopants or vacancies an untried one can lie lower. The other methods keep the main one's orientations, which needn't be their lowest, as the functionals differ in how far they favour a denser one. A phase that wasn't found may last in an orientation that fits less well. Two cells' levels are lined up by the mean electrostatic potential at their O atoms. There is no vibrational, surface or interface energy.", "known_errors": ["The checks against measurements give mean differences, for r²SCAN+rVV10 unless another method is named. Our marks were set beforehand. A value's is in brackets, and changes between compositions or stresses have to be within 50% of their size, with 80% going the right way.", "The polar phase's lattice constants, against measured ones of HfO2 with Ce, Y or Zr and of ZrO2: 0.6% off on 16 values (mark 1%). This met our marks.", "The HSE06 gap, against a film of Hf0.5Zr0.5O2: 6% too high on 1 value (mark 10%). This met our marks.", "The tetragonal phase's energy over the monoclinic's at 0 K, against the heats of that change in hot HfO2 and ZrO2: 28% too high on 2 values (mark 30%); the change is 98% off. This missed our marks.", "Whether the dopants with which one lab found a high remanent polarisation (Y, La, Sr, Ba, Nd, Sm and Er) favour polar over monoclinic HfO2, at 6.25%, more than those with a low one (Al, Ga, In, Mg, Co and Ni): 42 of 42 pairs go the right way. This met our marks. The order within either group wasn't tested.", "Which way HfO2's phases move with more Y, Sr, Ba, Mg or Ce, against experiment: 5 of 6 go the right way. This met our marks. The wrong one is Mg's.", "Other dopants weren't checked, nor the effects of vacancies or strain.", "VASP's r²SCAN+rVV10 differs by 6% on 23 energies (of 36 meV per formula unit on average).", "In undoped crystals, on 33 energies (of 47 meV per formula unit on average), the differences from the RPA are 6% for r²SCAN+rVV10, 33% for r²SCAN, 13% for PBEsol, 35% for LDA and 50% for HSE06.", "A doped cell's stress-free phases are searched twice, the second time harder. So a lower form may remain.", "Another quasi-random arrangement of the dopants changed 84 energies between phases by 24% on average, and 28 meV per formula unit at most."], "doubts": ["Some of these results are doubtful; see the notes after them."], "energy_over_the_polar_phase_meV_per_formula_unit": {"monoclinic (P2₁/c)": {"r²SCAN+rVV10": -28.1, "r²SCAN": -42.5, "PBEsol": -44.7, "LDA": -33.8, "HSE06": -58.7, "methods_agree_on_the_sign": "yes"}, "antipolar orthorhombic (Pbca)": {"r²SCAN+rVV10": -27.6, "r²SCAN": -23.6, "PBEsol": -25.7, "LDA": -28.6, "HSE06": -21.9, "methods_agree_on_the_sign": "yes"}, "best-oriented polar": {"r²SCAN+rVV10": -17.8, "r²SCAN": -17.0, "PBEsol": -16.7, "LDA": -17.3, "HSE06": -17.4, "methods_agree_on_the_sign": "yes"}}, "lowest_of_these": {"r²SCAN+rVV10": "monoclinic or antipolar (within 2 meV)", "r²SCAN": "monoclinic", "PBEsol": "monoclinic", "LDA": "monoclinic", "HSE06": "monoclinic"}, "changes": {"from": "ZrO2 with Sr on 6.25% of the cation sites and compensating vacancies on 3.12% of the O sites, as a (001) film at 0% biaxial strain", "the monoclinic (P2₁/c) phase's energy over that of the polar phase in the film's named orientation, in meV per formula unit": {"r²SCAN+rVV10": -37.3, "r²SCAN": -38.6, "PBEsol": -35.9, "LDA": -37.0, "HSE06": -44.4, "methods_agree_on_the_sign": "yes"}, "the antipolar orthorhombic (Pbca) phase's energy over that of the polar phase in the film's named orientation, in meV per formula unit": {"r²SCAN+rVV10": -4.6, "r²SCAN": -2.8, "PBEsol": -4.4, "LDA": -5.9, "HSE06": -2.3, "methods_agree_on_the_sign": "yes"}, "the best-oriented polar phase's energy over that of the polar phase in the film's named orientation, in meV per formula unit": {"r²SCAN+rVV10": -17.8, "r²SCAN": -17.0, "PBEsol": -16.7, "LDA": -17.3, "HSE06": -17.4, "methods_agree_on_the_sign": "yes"}, "the polar phase's gap, in eV": {"r²SCAN+rVV10": -0.09, "r²SCAN": -0.09, "PBEsol": -0.06, "LDA": -0.08, "HSE06": -0.09, "methods_agree_on_the_sign": "yes"}, "the polar phase's last filled and first empty levels, in eV": {"HSE06": [-0.01, -0.1]}}, "phases": {"polar orthorhombic (Pca2₁)": {"search": "PET-MAD relaxed 17 starts, of which 17 kept this phase, and r²SCAN+rVV10 refined 1.", "r²SCAN+rVV10": {"a_b_c_A": [5.399, 5.168, 5.073], "volume_per_cation_site_A3": 35.39, "by_element": {"Sr": {"coordination": 6.3, "bond_A": 2.473, "bader_charge_e": 1.6}, "Zr": {"coordination": 6.3, "bond_A": 2.147, "bader_charge_e": 2.68}, "O": {"coordination": 3.2, "bond_A": 2.152, "bader_charge_e": -1.35}}, "mean_anion_shifts_from_fluorite_A": {"tetragonal_along_a": 0.37, "polar_along_c": 0.25, "antipolar_along_c": 0.254}, "mean_stress_in_the_plane_GPa": 7.1, "rms_shift_from_the_pure_phase_A": 0.16}, "r²SCAN": {"a_b_c_A": [5.416, 5.18, 5.092]}, "PBEsol": {"a_b_c_A": [5.384, 5.158, 5.06]}, "LDA": {"a_b_c_A": [5.338, 5.122, 5.013]}, "gap_eV": {"r²SCAN+rVV10": 3.85, "r²SCAN": 3.9, "PBEsol": 3.43, "LDA": 3.38, "HSE06": 4.95}, "lowest_sites_found": [{"what": "anion vacancy", "bonded_sites": ["Sr", "Zr", "Zr"], "nearest_dopant_A": 2.1, "nearest_vacancy_A": 7.1}, {"what": "anion vacancy", "bonded_sites": ["Sr", "Zr", "Zr"], "nearest_dopant_A": 2.1, "nearest_vacancy_A": 7.1}]}, "monoclinic (P2₁/c)": {"search": "PET-MAD relaxed 20 starts, of which 20 kept this phase, and r²SCAN+rVV10 refined 2.", "r²SCAN+rVV10": {"a_b_c_A": [5.399, 5.168, 5.172], "angles_deg": [89.7, 98.5, 90.0], "volume_per_cation_site_A3": 35.69, "by_element": {"Sr": {"coordination": 5.7, "bond_A": 2.398, "bader_charge_e": 1.59}, "Zr": {"coordination": 6.4, "bond_A": 2.135, "bader_charge_e": 2.67}, "O": {"coordination": 3.3, "bond_A": 2.142, "bader_charge_e": -1.35}}, "mean_stress_in_the_plane_GPa": 0.2}, "r²SCAN": {"a_b_c_A": [5.416, 5.18, 5.188], "angles_deg": [89.8, 98.6, 90.0]}, "PBEsol": {"a_b_c_A": [5.384, 5.158, 5.17], "angles_deg": [89.8, 99.0, 90.0]}, "LDA": {"a_b_c_A": [5.338, 5.122, 5.131], "angles_deg": [89.8, 99.0, 90.0]}, "gap_eV": {"r²SCAN+rVV10": 3.85, "r²SCAN": 3.9, "PBEsol": 3.42, "LDA": 3.36, "HSE06": 4.94}, "last_filled_and_first_empty_levels'_shifts_from_the_polar_phase_eV": {"HSE06": [0.01, 0.0]}, "lowest_sites_found": [{"what": "anion vacancy", "bonded_sites": ["Sr", "Zr", "Zr"], "nearest_dopant_A": 2.0, "nearest_vacancy_A": 4.8}, {"what": "anion vacancy", "bonded_sites": ["Sr", "Zr", "Zr"], "nearest_dopant_A": 2.1, "nearest_vacancy_A": 4.8}]}, "antipolar orthorhombic (Pbca)": {"search": "PET-MAD relaxed 18 starts, of which 18 kept this phase, and r²SCAN+rVV10 refined 1.", "r²SCAN+rVV10": {"a_b_c_A": [5.399, 5.168, 5.0], "volume_per_cation_site_A3": 34.88, "by_element": {"Sr": {"coordination": 7.3, "bond_A": 2.552, "bader_charge_e": 1.61}, "Zr": {"coordination": 6.5, "bond_A": 2.146, "bader_charge_e": 2.68}, "O": {"coordination": 3.2, "bond_A": 2.147, "bader_charge_e": -1.35}}, "mean_stress_in_the_plane_GPa": 5.0}, "r²SCAN": {"a_b_c_A": [5.416, 5.18, 5.015]}, "PBEsol": {"a_b_c_A": [5.384, 5.158, 4.989]}, "LDA": {"a_b_c_A": [5.338, 5.122, 4.951]}, "gap_eV": {"r²SCAN+rVV10": 4.23, "r²SCAN": 4.26, "PBEsol": 3.72, "LDA": 3.7, "HSE06": 5.35}, "last_filled_and_first_empty_levels'_shifts_from_the_polar_phase_eV": {"HSE06": [-0.11, 0.3]}, "lowest_sites_found": [{"what": "anion vacancy", "bonded_sites": ["Sr", "Zr", "Zr"], "nearest_dopant_A": 2.0, "nearest_vacancy_A": 6.6}, {"what": "anion vacancy", "bonded_sites": ["Sr", "Zr", "Zr"], "nearest_dopant_A": 2.0, "nearest_vacancy_A": 6.6}]}, "tetragonal (P4₂/nmc)": {"search": "PET-MAD relaxed 1 start, of which 0 kept this phase, and r²SCAN+rVV10 refined 1.", "not_found": "In r²SCAN+rVV10 it relaxed to a structure nearer to the monoclinic phase. It ended 0.34 Å rms from the pure monoclinic phase, with 6 atoms over 0.7 Å from its sites, and 41% of the way to the tetragonal phase. That end lies at -24.8 meV per formula unit from the polar phase."}, "best-oriented polar": {"search": "PET-MAD relaxed 18 starts, of which 18 kept this phase, and r²SCAN+rVV10 refined 2.", "r²SCAN+rVV10": {"a_b_c_A": [5.399, 5.168, 5.018], "volume_per_cation_site_A3": 35.0, "by_element": {"Sr": {"coordination": 6.2, "bond_A": 2.467, "bader_charge_e": 1.6}, "Zr": {"coordination": 6.4, "bond_A": 2.144, "bader_charge_e": 2.68}, "O": {"coordination": 3.2, "bond_A": 2.147, "bader_charge_e": -1.35}}, "mean_stress_in_the_plane_GPa": 4.3}, "r²SCAN": {"a_b_c_A": [5.416, 5.18, 5.034]}, "PBEsol": {"a_b_c_A": [5.384, 5.158, 5.006], "angles_deg": [89.9, 90.0, 90.0]}, "LDA": {"a_b_c_A": [5.338, 5.122, 4.964]}, "gap_eV": {"r²SCAN+rVV10": 3.94, "r²SCAN": 3.99, "PBEsol": 3.51, "LDA": 3.47, "HSE06": 5.04}, "last_filled_and_first_empty_levels'_shifts_from_the_polar_phase_eV": {"HSE06": [-0.03, 0.06]}}, "non-polar orthorhombic (Pbcn)": {"not_found": "It wasn't found without stress, so it wasn't tried as a film."}}, "r²SCAN+rVV10_structure_of_the_polar_phase": {"cell_A": [[10.799, 0.0, 0.0], [0.0, 10.336, 0.0], [0.005, 0.008, 10.147]], "fractional_positions": {"Sr": "0.0012 0.9936 0.9998; 0.2489 0.4946 0.2455", "Zr": "0.0157 0.0091 0.4995; 0.9826 0.2449 0.2495; 0.9805 0.2480 0.7528; 0.0129 0.5144 0.0047; 0.0204 0.5033 0.4964; 0.9912 0.7405 0.2537; 0.9919 0.7296 0.7301; 0.2316 0.0124 0.2548; 0.2342 0.0026 0.7462; 0.2546 0.2321 0.9796; 0.2639 0.2390 0.5048; 0.2347 0.5075 0.7531; 0.2678 0.7476 0.0036; 0.2691 0.7439 0.4976; 0.5121 0.0136 0.0035; 0.5177 0.0074 0.5032; 0.4999 0.2369 0.2614; 0.4851 0.2454 0.7505; 0.5083 0.5087 0.9959; 0.5129 0.5130 0.4972; 0.4875 0.7472 0.2518; 0.4846 0.7446 0.7497; 0.7432 0.0102 0.2452; 0.7362 0.0108 0.7480; 0.7607 0.2479 0.0010; 0.7672 0.2438 0.5009; 0.7373 0.5110 0.2570; 0.7330 0.5106 0.7508; 0.7472 0.7384 0.0104; 0.7662 0.7471 0.5017", "O": "0.1486 0.1574 0.1316; 0.1101 0.1444 0.3762; 0.1388 0.1357 0.6223; 0.1186 0.1551 0.8655; 0.0513 0.4074 0.1716; 0.1720 0.3965 0.4465; 0.0654 0.4119 0.6851; 0.1862 0.4147 0.9416; 0.1254 0.6637 0.1152; 0.1127 0.6449 0.3797; 0.1402 0.6411 0.6228; 0.1060 0.6395 0.8676; 0.0754 0.9104 0.2100; 0.1892 0.9152 0.4412; 0.0642 0.9062 0.6847; 0.1906 0.8998 0.9158; 0.3916 0.1403 0.1209; 0.3668 0.1144 0.3731; 0.3930 0.1119 0.6238; 0.3620 0.1032 0.8713; 0.4200 0.3534 0.4131; 0.3156 0.3404 0.6820; 0.4237 0.3463 0.9239; 0.3979 0.6280 0.1171; 0.3767 0.6236 0.3808; 0.3870 0.6071 0.6277; 0.3586 0.6143 0.8741; 0.3283 0.8615 0.1697; 0.4338 0.8536 0.4223; 0.3236 0.8437 0.6725; 0.4430 0.8489 0.9218; 0.6380 0.1408 0.1275; 0.6192 0.1378 0.3785; 0.6397 0.1448 0.6270; 0.6054 0.1411 0.8780; 0.5374 0.4056 0.1712; 0.6709 0.4012 0.4204; 0.5669 0.4099 0.6758; 0.6769 0.4127 0.9247; 0.6357 0.6346 0.1305; 0.6162 0.6445 0.3778; 0.6390 0.6422 0.6269; 0.6082 0.6435 0.8771; 0.5809 0.9034 0.1677; 0.6860 0.9056 0.4203; 0.5733 0.9060 0.6726; 0.7007 0.9104 0.9243; 0.8771 0.1262 0.1309; 0.8638 0.1070 0.3784; 0.8903 0.1138 0.6243; 0.8504 0.1269 0.8675; 0.8034 0.3502 0.1757; 0.9235 0.3475 0.4222; 0.8147 0.3497 0.6718; 0.9231 0.3593 0.9206; 0.8801 0.6115 0.1242; 0.8615 0.6122 0.3744; 0.8873 0.6041 0.6220; 0.8612 0.6473 0.8739; 0.8348 0.8545 0.1559; 0.9335 0.8409 0.4340; 0.8239 0.8466 0.6792"}}, "notes_on_the_results": {"doubts": ["The cell that is listed as the monoclinic phase is strongly distorted, and lies 25% of the way to the tetragonal phase."]}, "run_times": ["one phase's search with PET-MAD, and its r²SCAN+rVV10 relaxations in our DFT code, 5 runs (94 atoms): 1,085 to 2,612 s each on 4 vCPUs (AMD EPYC).", "one phase's search with PET-MAD, and its r²SCAN+rVV10 relaxations in our DFT code, 5 runs (94 atoms): 1,723 to 3,641 s each on 8 vCPUs (AMD EPYC).", "tighter r²SCAN+rVV10 relaxations of the phases in our DFT code, 5 runs (94 atoms): 46 to 94 s each on 8 vCPUs (AMD EPYC, AMD EPYC 9755).", "one phase's r²SCAN+rVV10 relaxations in our DFT code as a clamped film, with starts and steps from PET-MAD, 5 runs (94 atoms): 108 to 246 s each on 8 vCPUs (AMD EPYC, AMD EPYC 9755).", "r²SCAN+rVV10 single points in our DFT code, with a search for lower electronic states and Bader charges (94 atoms): 1,292 s on 8 vCPUs (AMD EPYC 9755).", "the phases, bands and saddle relaxed again in r²SCAN, in our DFT code, with steps from PET-MAD (94 atoms): 608 s on 8 vCPUs (AMD EPYC 9755).", "tighter r²SCAN relaxations of the phases in our DFT code (94 atoms): 221 s on 8 vCPUs (AMD EPYC 9755).", "r²SCAN single points in our DFT code, with a search for lower electronic states (94 atoms): 598 s on 8 vCPUs (AMD EPYC 9755).", "the phases, bands and saddle relaxed again in PBEsol, in our DFT code, with steps from PET-MAD (94 atoms): 471 s on 8 vCPUs (AMD EPYC 9755).", "tighter PBEsol relaxations of the phases in our DFT code (94 atoms): 190 s on 8 vCPUs (AMD EPYC 9755).", "PBEsol single points in our DFT code, with a search for lower electronic states (94 atoms): 121 s on 8 vCPUs (AMD EPYC 9755).", "the phases, bands and saddle relaxed again in LDA, in our DFT code, with steps from PET-MAD (94 atoms): 570 s on 8 vCPUs (AMD EPYC 9755).", "tighter LDA relaxations of the phases in our DFT code (94 atoms): 143 s on 8 vCPUs (AMD EPYC 9755).", "LDA single points in our DFT code, with a search for lower electronic states (94 atoms): 93 s on 8 vCPUs (AMD EPYC 9755).", "HSE06 single points in our DFT code, with a search for lower electronic states (94 atoms): 48 s on one H100."]}